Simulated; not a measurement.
{"series": "Loss of an alkene from X in BiH2X, in the gas", "what_changes": "the ligand X", "about": "These values are gathered from the members' own records, and the series may have further members that aren't given here. A pair of members is compared in the methods that have both. The methods disagree on it if two put it in opposite orders, each by more than any stated margin, and it's otherwise too close to tell if one is within that margin. Signs are counted likewise. A percentage is null where the mean size is within the margin. Agreement between methods doesn't show that they're right.", "quantities": [{"quantity": "the reaction's enthalpy at 298 K, in kJ/mol", "methods_and_checks": ["Single points, in Gaussian bases, on PBE0-D3(BJ) structures, with shared vibrational and spin–orbit terms. CCSD(T) is in a triple-zeta basis, with MP2's correction to quadruple zeta. A member may never have been made. The check that follows covers only the members that are marked as within it. On 16 measured enthalpies of reductive elimination (of H2, CH4, SiH4 or a halogen, mostly from groups 13 and 14), ωB97M-V is off by a mean of 11 kJ/mol (3.7%), and passes the marks that were set beforehand."], "members": [{"member": "BiH2(NHtBu) (X = NHtBu, tert-butylamido)", "ωB97M-V": 63.5, "PBE0-D3(BJ)": 69.7, "r²SCAN-D4": 62.0, "ωB97M(2)": 68.4, "CCSD(T)": 66.1}, {"member": "BiH2(NEtMe) (X = NEtMe, ethylmethylamido)", "ωB97M-V": 78.9, "PBE0-D3(BJ)": 92.9, "r²SCAN-D4": 84.4, "ωB97M(2)": 82.8, "CCSD(T)": 78.1}, {"member": "BiH2(NEt2) (X = NEt2, diethylamido)", "ωB97M-V": 71.9, "PBE0-D3(BJ)": 85.0, "r²SCAN-D4": 76.1, "ωB97M(2)": 75.0, "CCSD(T)": 70.5}, {"member": "BiH2(NiPr2) (X = NiPr2, diisopropylamido)", "ωB97M-V": 62.3, "PBE0-D3(BJ)": 70.6, "r²SCAN-D4": 61.0, "ωB97M(2)": 65.1, "CCSD(T)": 61.3}, {"member": "BiH2(OEt) (X = OEt, ethoxo)", "ωB97M-V": 61.7, "PBE0-D3(BJ)": 74.8, "r²SCAN-D4": 69.1, "ωB97M(2)": 65.1, "CCSD(T)": 59.5}, {"member": "BiH2(OiPr) (X = OiPr, isopropoxo)", "ωB97M-V": 63.8, "PBE0-D3(BJ)": 72.7, "r²SCAN-D4": 67.9, "ωB97M(2)": 67.8, "CCSD(T)": 63.8}, {"member": "BiH2(OtBu) (X = OtBu, tert-butoxo)", "ωB97M-V": 60.7, "PBE0-D3(BJ)": 65.6, "r²SCAN-D4": 62.2, "ωB97M(2)": 64.7, "CCSD(T)": 62.1}], "agreement": {"margin": 4.0, "all methods": {"on_each_member's_sign": {"agree": 7, "disagree": 0}, "on_each_pair's_order": {"agree": 11, "disagree": 1, "too_close_to_tell": 9}}, "PBE0-D3(BJ) against ωB97M-V": {"on_each_member's_sign": {"agree": 7, "disagree": 0}, "on_each_pair's_order": {"agree": 11, "disagree": 0, "too_close_to_tell": 10}, "mean_difference": 9.79, "mean_absolute_difference_as_percent_of_the_mean_size": 14.8, "mean_absolute_difference_in_changes_between_members_as_percent_of_their_mean_size": 60.0}, "r²SCAN-D4 against ωB97M-V": {"on_each_member's_sign": {"agree": 7, "disagree": 0}, "on_each_pair's_order": {"agree": 11, "disagree": 0, "too_close_to_tell": 10}, "mean_difference": 2.84, "mean_absolute_difference_as_percent_of_the_mean_size": 5.5, "mean_absolute_difference_in_changes_between_members_as_percent_of_their_mean_size": 56.2}, "ωB97M(2) against ωB97M-V": {"on_each_member's_sign": {"agree": 7, "disagree": 0}, "on_each_pair's_order": {"agree": 11, "disagree": 0, "too_close_to_tell": 10}, "mean_difference": 3.73, "mean_absolute_difference_as_percent_of_the_mean_size": 5.6, "mean_absolute_difference_in_changes_between_members_as_percent_of_their_mean_size": 11.4}, "CCSD(T) against ωB97M-V": {"on_each_member's_sign": {"agree": 7, "disagree": 0}, "on_each_pair's_order": {"agree": 11, "disagree": 0, "too_close_to_tell": 10}, "mean_difference": -0.2, "mean_absolute_difference_as_percent_of_the_mean_size": 2.0, "mean_absolute_difference_in_changes_between_members_as_percent_of_their_mean_size": 27.5}}}, {"quantity": "the saddle point's enthalpy over the separate reactants at 298 K, in kJ/mol", "methods_and_checks": ["Single points, in Gaussian bases, on PBE0-D3(BJ) structures, with shared vibrational and spin–orbit terms. CCSD(T) is in a triple-zeta basis, with MP2's correction to quadruple zeta. A member may never have been made. The check that follows covers only the members that are marked as within it. A check on 9 measured activation energies (of β-hydride elimination from alkyls of B, Al and Ga, and of the decay of SiH4, Si2H6 and GeH4) missed its marks, as only 5 gave a saddle in PBE0. With ωB97M-V added for such saddles, 9 of the same cases give one, and ωB97M-V is off by a mean of 10 kJ/mol (6.3%), and most on Si2H6, whose saddle lies under its products. Its changes between like molecules are 83% off, and too few are clear for a verdict."], "members": [{"member": "BiH2(NHtBu) (X = NHtBu, tert-butylamido)", "ωB97M-V": 262.0, "PBE0-D3(BJ)": 234.7, "r²SCAN-D4": 221.3, "ωB97M(2)": 259.3, "CCSD(T)": 249.4}, {"member": "BiH2(NEtMe) (X = NEtMe, ethylmethylamido)", "ωB97M-V": 253.9, "PBE0-D3(BJ)": 236.0, "r²SCAN-D4": 225.3, "ωB97M(2)": 252.6, "CCSD(T)": 246.8}, {"member": "BiH2(NEt2) (X = NEt2, diethylamido)", "ωB97M-V": 249.1, "PBE0-D3(BJ)": 229.0, "r²SCAN-D4": 217.4, "ωB97M(2)": 246.5, "CCSD(T)": 239.6}, {"member": "BiH2(NiPr2) (X = NiPr2, diisopropylamido)", "ωB97M-V": 253.7, "PBE0-D3(BJ)": 241.0, "r²SCAN-D4": 232.1, "ωB97M(2)": 253.1, "CCSD(T)": 248.6}, {"member": "BiH2(OEt) (X = OEt, ethoxo)", "ωB97M-V": 253.9, "PBE0-D3(BJ)": 234.5, "r²SCAN-D4": 223.1, "ωB97M(2)": 254.0, "CCSD(T)": 248.4}, {"member": "BiH2(OiPr) (X = OiPr, isopropoxo)", "ωB97M-V": 249.6, "PBE0-D3(BJ)": 232.7, "r²SCAN-D4": 220.1, "ωB97M(2)": 249.8, "CCSD(T)": 246.7}, {"member": "BiH2(OtBu) (X = OtBu, tert-butoxo)", "ωB97M-V": 237.4, "PBE0-D3(BJ)": 224.4, "r²SCAN-D4": 208.7, "ωB97M(2)": 235.8, "CCSD(T)": 237.8}], "agreement": {"margin": 4.0, "all methods": {"on_each_member's_sign": {"agree": 7, "disagree": 0}, "on_each_pair's_order": {"agree": 8, "disagree": 1, "too_close_to_tell": 12}}, "PBE0-D3(BJ) against ωB97M-V": {"on_each_member's_sign": {"agree": 7, "disagree": 0}, "on_each_pair's_order": {"agree": 11, "disagree": 1, "too_close_to_tell": 9}, "mean_difference": -18.2, "mean_absolute_difference_as_percent_of_the_mean_size": 7.2, "mean_absolute_difference_in_changes_between_members_as_percent_of_their_mean_size": 69.0}, "r²SCAN-D4 against ωB97M-V": {"on_each_member's_sign": {"agree": 7, "disagree": 0}, "on_each_pair's_order": {"agree": 11, "disagree": 1, "too_close_to_tell": 9}, "mean_difference": -30.2, "mean_absolute_difference_as_percent_of_the_mean_size": 12.0, "mean_absolute_difference_in_changes_between_members_as_percent_of_their_mean_size": 74.8}, "ωB97M(2) against ωB97M-V": {"on_each_member's_sign": {"agree": 7, "disagree": 0}, "on_each_pair's_order": {"agree": 15, "disagree": 0, "too_close_to_tell": 6}, "mean_difference": -1.21, "mean_absolute_difference_as_percent_of_the_mean_size": 0.5, "mean_absolute_difference_in_changes_between_members_as_percent_of_their_mean_size": 17.2}, "CCSD(T) against ωB97M-V": {"on_each_member's_sign": {"agree": 7, "disagree": 0}, "on_each_pair's_order": {"agree": 9, "disagree": 0, "too_close_to_tell": 12}, "mean_difference": -6.04, "mean_absolute_difference_as_percent_of_the_mean_size": 2.4, "mean_absolute_difference_in_changes_between_members_as_percent_of_their_mean_size": 61.8}}}]}